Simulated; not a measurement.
{"title": "Br₂ breaking the last Si–Si back bond of (*Si)SiF₃, on Si(111), with one F on each top Si atom (after 2 F₂)", "sort": "cleavage of the last back bond", "process": "chemical etching, by neutral molecules or atoms in a vacuum, with no ions, light or solvent", "equation": "(*Si)SiF₃ + Br₂(g) → *SiBr + SiBrF₃(g)", "notation": "A star marks an atom that is bound to the rest of the solid, a dot a dangling bond, and (g) one molecule or atom in the gas.", "surface": "Si(111), with one F on each top Si atom. The surface had already been through (*Si)₃SiF + F₂(g) → (*Si)₂SiF₂ + *SiF. Then came (*Si)₂SiF₂ + F₂(g) → (*Si)SiF₃ + *SiF. Each earlier step gave the lowest such product that a search found, whatever its barrier. A freer search of one of those steps ended with another bond broken, and the search for this step didn't start from that form, whatever its energy.", "molecules": ["Br₂, bromine"], "series": [{"series": "A molecule breaks one of a surface atom's bonds (the proton's relay: none; the surface: Si(111), with one F on each top Si atom; the site: 1; the bond: to *Si (a back bond); the atom's end groups: F₃; the atom's bonds to the solid: 1; the earlier steps: 2 × F₂)", "what_changes": "the etchant", "here": "Br₂"}, {"series": "A molecule breaks one of a surface atom's bonds (the etchant: Br₂; the proton's relay: none; the atom's end groups: F₃; the atom's bonds to the solid: 1; the earlier steps: 2 × F₂; the kind of bond: one to the solid)", "what_changes": "the surface and its site", "here": "Si(111), with one F on each top Si atom; site 1; (*Si)SiF₃; bond to *Si (a back bond)"}, {"series": "A molecule breaks one of a surface atom's bonds (the etchant: Br₂; the proton's relay: none; the surface: Si(111), with one F on each top Si atom; the site: 1; the atom's end groups at first: F; the kind of bond: one to the solid; the earlier steps' gas: F₂)", "what_changes": "the number of earlier steps on that atom", "here": "2, (*Si)SiF₃, bond to *Si (a back bond)"}], "method": {"slab": "The slab was cut from the bulk crystal, with 3 bilayers and an H-capped back. The lowest bilayer and its H are held. For this record DFT relaxed all but the 27 held atoms of the slab's 76 (Si₅₄H₉F₁₃), in a periodic cell of 11.53 by 11.53 Å at 120° (1.15 nm²) that is 27.5 Å high. The cell's sides and the held atoms' places were set beforehand, with our DFT code, another plane-wave PAW code.", "dft": "Plane-wave PAW DFT in VASP 6.6.1, with a cutoff of 500 eV, a 2×2 mesh of k-points shifted from Γ by 0.5 and 0.5 of a step, Gaussian smearing of 0.01 eV and a dipole correction. Each gas is one molecule in a box, at the same cutoff. The PAW datasets are VASP's Br_GW, F_GW_new, H_GW and Si, whose projectors are applied in real space on slabs. Structures were converged on r²SCAN+rVV10's own forces, to 0.03 eV/Å unless a doubt says otherwise, by our optimiser, in which a learned potential only chooses the next point. Each energy is then a single point from a fresh start, with its total moment held at a whole number. Where a closed shell on a slab had orbitals that polarise easily, or a narrow gap, a start with opposed moments was tried too, and a triplet if that won, if the gap was narrow or, in r²SCAN+rVV10, if one atom had filled and empty levels close together. A molecule with a small gap was tried at other total moments. Other methods began from r²SCAN+rVV10's moments, and on a slab kept an open shell's total. The lowest state is given, and that search can miss a lower one. The values in HSE06-D3(BJ), rev-vdW-DF2 and RPBE are such single points on r²SCAN+rVV10's structures, and not those methods' own minima or saddles. RPBE has no dispersion term, so can put a state that dispersion binds, as it does a large adsorbed molecule, far too high. Short launches in RPBE start each run, seed its spins, and print the charges of r²SCAN+rVV10's orbitals, which they then hold still. Their energies and forces, of which VASP can warn, aren't used. HSE06's exact exchange is on VASP's coarser grid (PRECFOCK = Fast), which by an estimate puts about 1% of such cases off by 0.02 to 0.05 eV, or over 10% of a small value.", "search": "Paths were searched with the potential PET-MAD (PET-MAD-S 1.6, learned from r²SCAN without spin), with D3(BJ) added. From 1 choice of reacting atoms it relaxed 80 poses with the bonds half made, tried to climb from 16 of them to saddles, and drove the bonds from 26 other starts, and found 0 paths. The lowest paths, if any, were then tried in DFT. Each saddle has a negative curvature in DFT, and was followed down on both sides. A lower path, or another reaction altogether, may exist. Any barrier between the gas and the path's start wasn't searched for in DFT. Beside those counts, a second search from 36 new starts, with another learned potential, offered DFT one further path. Paths that begin after some other reaction were refused. That was so for 9 of the first search's tries, so another reaction may come first. The lowest product was also sought by a second search, from new starts. The searches for paths gave DFT none of this step. In a further try DFT started again from 1 saddle of earlier searches, with the product at any like bond now counting. Of 1 start, 1 gave the step's new bonds with no other change, and none took the etchant to another atom or bond. The path that is given came from that try.", "zero_point_terms": "They are harmonic, from the vibrations of 10 atoms at and around the reacting bonds, with all the others held. DFT's are from central differences of 0.03 Å, which soften the turning of an X–H, so that a free H₂'s or HF's reads up to about 200i cm⁻¹. "}, "known_errors": ["Where 17 saddles from the same search were set against experiments, mostly for small molecules on silicon and metals, r²SCAN+rVV10's energy from the gas was off by 0.38 eV on average (70% of their mean size), and too low in 16. Against seven measured activation energies of eliminations from silanes, halodisilanes and germanes in the gas, r²SCAN+rVV10 with zero-point terms was off by 0.18 eV on average (8%), and missed our mark on the changes between like reactions (0.28 eV off, or about 100% of their mean size). On those molecules ωB97M-V (7%) and CCSD(T) (5%) met our marks. The highest step of one atom's removal didn't predict the measured activation energies of eight whole etches of Si and SiO₂, and missed our mark. Three of those, all by halogens or their atoms, had a stage for which no path to a stable product was found, and the other five were off by 0.8 eV on average (about 80%). These checks, and any counts of repeated searches, are from calculations in our DFT code, another code. The quickest 26 of 28 steps that were searched afresh in both codes had the same sort of outcome, though in one a search found only a part of the path. Their r²SCAN+rVV10 barriers and other energies differed by a mean 0.018 eV (under 2%), and by at most 0.05 eV but for two reaction energies (0.13 and 0.28 eV), whose searches probably found different products. The other 2 weren't compared.", "In a random 44 steps with a whole barrier, a harder search from another seed moved that by a mean 0.04 eV (3%), and lowered no highest saddle by over 0.05 eV, but in two it found only a barrier 0.3 or 0.5 eV (5 or 48%) higher. Of eight with a partial or stray path, it lowered one by 1.05 eV (75% of those barriers' mean). Of 11 with no barrier, it gave a saddle in one. ", "Energies are electronic ones, extrapolated to no smearing, with no zero-point, thermal or entropy terms and no spin–orbit coupling. They hold for this slab and coverage, and the slab's size wasn't varied for this case.", "A surface that earlier steps prepared may not be in its lowest form. ", "The earlier steps leave the group in a pit, where its neighbours' new atoms can press on it, and its leaving relieves that strain. "], "doubts": ["In this step both of the molecule's halves form new bonds. A step in which one atom is taken and the rest escapes as a radical wasn't searched, and may be easier.", "The full, ordered layer is an idealised ending.", "In the surface before the step F74 lies 2.4 Å under Si46, where it may not get directly from the gas."], "reacting_bonds": {"mechanism_searched": "The reacting Si atom gains Br, and the Si atom from which it parts gains Br.", "site_and_mechanism": "directly", "bonds_to_form": ["Si46–Br77", "Si43–Br78"], "bonds_to_break": ["Br77–Br78", "Si46–Si43"]}, "outcome": "One saddle was found on the path. At the saddle the atoms of one new bond are still 4.4 Å apart. The molecule's second half reaches its atom only as the structure relaxes, on a stretch where no other spin state was tried. It may well land elsewhere, or escape.", "values": [{"quantity": "barrier", "definition": "The energy of the saddle less that of the adsorbed complex. The path itself starts 0.04 eV above the latter, and no barrier between those two was calculated.", "eV": {"r²SCAN+rVV10": 1.26, "HSE06-D3(BJ)": 1.42, "rev-vdW-DF2": 1.11, "RPBE": 1.47}, "agreement": "The slab's 3 methods with dispersion span 0.31 eV, or 25% of r²SCAN+rVV10's value.", "zero_point_term_to_add_eV": {"r²SCAN+rVV10": -0.02}}, {"quantity": "saddle's energy from the gas", "definition": "The energy of the saddle less that of the reactants apart. It's negative where the saddle lies below the gas's level.", "eV": {"r²SCAN+rVV10": 1.02, "HSE06-D3(BJ)": 1.16, "rev-vdW-DF2": 0.9, "RPBE": 1.63}, "agreement": "The slab's 3 methods with dispersion agree on the sign, and span 0.26 eV, or 25% of r²SCAN+rVV10's value. RPBE, without dispersion, has the same sign as r²SCAN+rVV10.", "zero_point_term_to_add_eV": {"r²SCAN+rVV10": -0.01}}, {"quantity": "reverse barrier", "definition": "The energy of the saddle less that of the path's end.", "eV": {"r²SCAN+rVV10": 3.86, "HSE06-D3(BJ)": 3.99, "rev-vdW-DF2": 3.51, "RPBE": 3.93}, "agreement": "The slab's 3 methods with dispersion span 0.48 eV, or 12% of r²SCAN+rVV10's value.", "zero_point_term_to_add_eV": {"r²SCAN+rVV10": -0.03}}, {"quantity": "largest rise", "definition": "Each method's own largest rise from one state to a later one, between the reactants and the products, among the states that it calculated. In r²SCAN+rVV10 it's from the adsorbed complex to the saddle.", "eV": {"r²SCAN+rVV10": 1.26, "HSE06-D3(BJ)": 1.42, "rev-vdW-DF2": 1.11, "RPBE": 1.63}, "agreement": "The slab's 3 methods with dispersion span 0.31 eV, or 25% of r²SCAN+rVV10's value.", "zero_point_term_to_add_eV": {"r²SCAN+rVV10": -0.02}}, {"quantity": "adsorption energy", "definition": "The energy of the adsorbed complex less that of the reactants apart. It's negative where the gas binds, before it reacts. Only places near the reacting sites were searched.", "eV": {"r²SCAN+rVV10": -0.24, "HSE06-D3(BJ)": -0.26, "rev-vdW-DF2": -0.22, "RPBE": 0.17}, "agreement": "The slab's 3 methods with dispersion agree on the sign, and span 0.04 eV, or 17% of r²SCAN+rVV10's value. RPBE, without dispersion, has the opposite sign to r²SCAN+rVV10.", "zero_point_term_to_add_eV": {"r²SCAN+rVV10": 0.01}}, {"quantity": "reaction energy", "definition": "The energy of the products apart less that of the reactants apart. It's negative where the step releases energy. The surface after was relaxed from this path's end, and may not be in its lowest form.", "eV": {"r²SCAN+rVV10": -2.5, "HSE06-D3(BJ)": -2.52, "rev-vdW-DF2": -2.35, "RPBE": -2.54}, "agreement": "The slab's 3 methods with dispersion agree on the sign, and span 0.17 eV, or 7% of r²SCAN+rVV10's value. RPBE, without dispersion, has the same sign as r²SCAN+rVV10.", "zero_point_term_to_add_eV": {"r²SCAN+rVV10": 0.01}}, {"quantity": "reaction energy before anything leaves", "definition": "The energy of the path's end less that of the reactants apart.", "eV": {"r²SCAN+rVV10": -2.84, "HSE06-D3(BJ)": -2.83, "rev-vdW-DF2": -2.61, "RPBE": -2.3}, "agreement": "The slab's 3 methods with dispersion agree on the sign, and span 0.23 eV, or 8% of r²SCAN+rVV10's value. RPBE, without dispersion, has the same sign as r²SCAN+rVV10.", "zero_point_term_to_add_eV": {"r²SCAN+rVV10": 0.02}}, {"quantity": "desorption energy of what leaves", "definition": "The energy of the products apart less that of the path's end. It includes the surface's relaxation afterwards, and no barrier to it was searched for.", "eV": {"r²SCAN+rVV10": 0.34, "HSE06-D3(BJ)": 0.31, "rev-vdW-DF2": 0.26, "RPBE": -0.24}, "agreement": "The slab's 3 methods with dispersion agree on the sign, and span 0.08 eV, or 24% of r²SCAN+rVV10's value. RPBE, without dispersion, has the opposite sign to r²SCAN+rVV10.", "zero_point_term_to_add_eV": {"r²SCAN+rVV10": -0.02}}], "rate_constants": {"about": "log₁₀ of rates in s⁻¹ over one saddle at one site, by harmonic transition-state theory. Each takes its method's energies, and r²SCAN+rVV10's quantum vibrations of the atoms that the zero-point terms cover, with those under 50 cm⁻¹ raised to that. The spread is that of the methods with dispersion. It isn't the whole error, since tunnelling, other paths, anharmonic motion and the other atoms' entropy are left out. None is given where a barrier is too low for the theory, or from a molecule that the method binds by under 3kT. They haven't been checked against measurements, and aren't rates of growth or etching.", "tables": [{"of": "From the gas over the saddle. It's for a free site and an ideal gas at 1 Torr, and holds while adsorbed molecules mostly desorb again. None is given where they would mostly fill the site.", "rates": [{"celsius": 25, "log10_per_second": {"r²SCAN+rVV10": -15.7, "HSE06-D3(BJ)": -18.0, "rev-vdW-DF2": -13.6, "RPBE": -26.0}, "spread_in_decades": 4.4}, {"celsius": 250, "log10_per_second": {"r²SCAN+rVV10": -8.0, "HSE06-D3(BJ)": -9.3, "rev-vdW-DF2": -6.8, "RPBE": -13.9}, "spread_in_decades": 2.5}, {"celsius": 600, "log10_per_second": {"r²SCAN+rVV10": -3.8, "HSE06-D3(BJ)": -4.5, "rev-vdW-DF2": -3.0, "RPBE": -7.3}, "spread_in_decades": 1.5}]}, {"of": "From the adsorbed complex over the saddle. The molecule can desorb instead, so this doesn't rank gases by how readily they react.", "rates": [{"celsius": 25, "log10_per_second": {"r²SCAN+rVV10": -8.8, "HSE06-D3(BJ)": -11.5, "rev-vdW-DF2": -6.4, "RPBE": null}, "spread_in_decades": 5.1}, {"celsius": 250, "log10_per_second": {"r²SCAN+rVV10": 0.3, "HSE06-D3(BJ)": -1.3, "rev-vdW-DF2": 1.6, "RPBE": null}, "spread_in_decades": 2.9}, {"celsius": 600, "log10_per_second": {"r²SCAN+rVV10": 5.1, "HSE06-D3(BJ)": 4.2, "rev-vdW-DF2": null, "RPBE": null}}]}, {"of": "Backwards from the path's end over the saddle. The molecule can desorb instead, so this doesn't rank gases by how readily they react.", "rates": [{"celsius": 25, "log10_per_second": {"r²SCAN+rVV10": -52.5, "HSE06-D3(BJ)": -54.6, "rev-vdW-DF2": -46.6, "RPBE": null}, "spread_in_decades": 8.0}, {"celsius": 250, "log10_per_second": {"r²SCAN+rVV10": -24.6, "HSE06-D3(BJ)": -25.8, "rev-vdW-DF2": -21.2, "RPBE": null}, "spread_in_decades": 4.6}, {"celsius": 600, "log10_per_second": {"r²SCAN+rVV10": -9.7, "HSE06-D3(BJ)": -10.4, "rev-vdW-DF2": -7.7, "RPBE": null}, "spread_in_decades": 2.7}]}]}, "notes": ["A separate search over sites and conformers found no product of this equation alone that lies more than 0.05 eV below this path's."], "states": {"about": "All of these are r²SCAN+rVV10's, unless a key names another method. An atom's number is its place in the cell, and a bonded neighbour is any atom within about 1.3 times the sum of the covalent radii, which at a saddle can be a mere contact. Energies count from the surface before the step, with any arriving gas far away. An imaginary wavenumber is from DFT's curvature along a direction that the optimiser's model gave, so its size is roughly a lower limit. A slab's gap and edges are those of the whole thin slab at its k-points, surface states and underside included, so they aren't the material's own. Those points omit Γ, so they can overstate even the slab's gap, and serve only to compare states. Where a molecule has no bound empty level, its LUMO is a state of its box. The dipole is the whole cell's, and is positive where its positive end is on top. Bader's charges are left out where their basins were doubtful, and on a slab with covalent bonds between like atoms, where their signs can mislead. Hirshfeld's are on another scale, and are usually several times smaller. ", "in_order": [{"state": "the surface before the step", "is": "a minimum", "lengths_Å": {"Si46–Si43": 2.37}, "bonded_neighbours_Å": {"Si43": "Si52 2.34, Si47 2.34, Si46 2.37, Si28 2.47", "Si46": "F64 1.58, F75 1.58, F73 1.58, Si43 2.37"}, "hirshfeld_charges_e": {"Si43": 0.0, "Si46": 0.47}, "gap_eV": {"r²SCAN+rVV10": 1.5, "HSE06-D3(BJ)": 1.94}, "band_edges_from_the_vacuum_eV": {"r²SCAN+rVV10": {"highest_filled": -7.06, "lowest_empty": -5.55}, "HSE06-D3(BJ)": {"highest_filled": -7.45, "lowest_empty": -5.51}}, "dipole_e_Å": -1.27}, {"state": "the arriving gas", "is": "a molecule of Br₂", "lengths_Å": {"Br77–Br78": 2.29}, "bonded_neighbours_Å": {"Br77": "Br78 2.29", "Br78": "Br77 2.29"}, "hirshfeld_charges_e": {"Br77": 0.0, "Br78": 0.0}, "homo_lumo_gap_eV": {"r²SCAN+rVV10": 2.64, "HSE06-D3(BJ)": 3.7}}, {"state": "the adsorbed complex", "is": "a minimum off the path, the lowest that was found with the gas whole, which may lie at another site", "energy_eV": -0.24, "lengths_Å": {"Br77–Br78": 2.29, "Br77–F66": 2.89, "Br77–F67": 3.29}, "bonded_neighbours_Å": {"F66": "Si48 1.61", "F67": "Si49 1.60", "Br77": "Br78 2.29", "Br78": "Br77 2.29"}, "hirshfeld_charges_e": {"F66": -0.17, "F67": -0.17, "Br77": 0.02, "Br78": 0.01}, "gap_eV": {"r²SCAN+rVV10": 1.5, "HSE06-D3(BJ)": 1.94}, "dipole_e_Å": -1.25}, {"state": "the path's start", "is": "a minimum", "energy_eV": -0.2, "lengths_Å": {"Si46–Br77": 5.14, "Si43–Br78": 5.71, "Br77–Br78": 2.29, "Si46–Si43": 2.37}}, {"state": "the saddle", "is": "a saddle", "energy_eV": 1.02, "lengths_Å": {"Si46–Br77": 4.35, "Si43–Br78": 3.29, "Br77–Br78": 2.41, "Si46–Si43": 2.71}, "angles_deg": {"Br78–Br77–Si46": 26, "Si43–Si46–Br77": 104, "Br77–Br78–Si43": 166, "Si46–Si43–Br78": 47}, "bonded_neighbours_Å": {"Si43": "Si47 2.34, Si52 2.35, Si28 2.61, Si46 2.71", "Si46": "F64 1.58, F75 1.58, F73 1.61, Br78 2.45, Si43 2.71", "Br77": "Br78 2.41", "Br78": "Br77 2.41, Si46 2.45"}, "hirshfeld_charges_e": {"Si43": 0.04, "Si46": 0.44, "Br77": -0.02, "Br78": 0.14}, "gap_eV": {"r²SCAN+rVV10": 1.11, "HSE06-D3(BJ)": 1.6}, "dipole_e_Å": -1.16}, {"state": "the path's end", "is": "a minimum", "energy_eV": -2.84, "lengths_Å": {"Si46–Br77": 2.16, "Si43–Br78": 2.29, "Br77–Br78": 5.27, "Si46–Si43": 6.1}, "bonded_neighbours_Å": {"Si43": "Br78 2.29, Si52 2.32, Si47 2.33, Si28 2.47", "Si46": "F64 1.56, F75 1.57, F73 1.58, Br77 2.16", "Br77": "Si46 2.16", "Br78": "Si43 2.29"}, "hirshfeld_charges_e": {"Si43": 0.09, "Si46": 0.55, "Br77": -0.03, "Br78": 0.01}, "gap_eV": {"r²SCAN+rVV10": 1.5, "HSE06-D3(BJ)": 1.93}, "dipole_e_Å": -1.0}, {"state": "the surface after the step", "is": "a minimum", "lengths_Å": {"Si43–Br78": 2.3}, "bonded_neighbours_Å": {"Si43": "Br78 2.30, Si52 2.33, Si47 2.33, Si28 2.48", "Br78": "Si43 2.30"}, "hirshfeld_charges_e": {"Si43": 0.09, "Br78": 0.01}, "gap_eV": {"r²SCAN+rVV10": 1.5, "HSE06-D3(BJ)": 1.93}, "band_edges_from_the_vacuum_eV": {"r²SCAN+rVV10": {"highest_filled": -6.83, "lowest_empty": -5.33}, "HSE06-D3(BJ)": {"highest_filled": -7.2, "lowest_empty": -5.26}}, "dipole_e_Å": -1.13}, {"state": "the leaving gas", "is": "a molecule of SiBrF₃", "lengths_Å": {"Si46–Br77": 2.16}, "bonded_neighbours_Å": {"Si46": "F73 1.57, F75 1.57, F64 1.57, Br77 2.16", "Br77": "Si46 2.16"}, "hirshfeld_charges_e": {"Si46": 0.58, "Br77": -0.04}, "homo_lumo_gap_eV": {"r²SCAN+rVV10": 7.65, "HSE06-D3(BJ)": 8.15}}]}, "structures": {"about": "Positions in Å of the reacting groups and the atoms that hold them, with the vacuum along +z. The minima and saddles are r²SCAN+rVV10's. The slab is periodic in its plane, so two bonded atoms may be printed a cell apart.", "the path's start": "Si28 1.94 5.50 11.60; Si43 1.68 5.52 14.06; Si46 2.73 4.86 16.08; Si47 1.87 7.80 14.56; Si52 -0.35 4.48 14.56; F64 1.82 5.56 17.16; F73 4.19 5.44 16.29; F75 2.73 3.33 16.48; Br77 1.85 1.09 19.46; Br78 0.20 2.44 18.63", "the saddle": "Si28 1.94 5.51 11.69; Si43 1.72 5.51 14.29; Si46 3.21 5.48 16.56; Si47 1.87 7.83 14.59; Si52 -0.35 4.43 14.62; F64 2.48 6.11 17.80; F73 3.93 6.80 15.97; F75 4.52 4.70 16.97; Br77 1.52 2.20 18.87; Br78 1.88 3.44 16.84", "the path's end": "Si28 1.96 5.48 11.59; Si43 1.66 5.57 14.05; Si46 6.06 6.06 18.24; Si47 1.98 7.81 14.60; Si52 -0.37 4.55 14.53; F64 5.20 7.18 18.92; F73 5.33 5.64 16.91; F75 7.47 6.65 17.88; Br77 6.24 4.35 19.53; Br78 2.47 4.40 15.85"}, "run_times": ["search for the lowest product with the learned potential PET-MAD and D3(BJ), 4 runs (74 to 78 atoms): 144 to 316 s each on 16 vCPUs (AMD EPYC, Intel Xeon).", "relaxations with the learned potential PET-MAD and D3(BJ) (76 atoms): 136 s on 8 vCPUs (AMD EPYC).", "search for the step's paths with the learned potential PET-MAD and D3(BJ), 2 runs (78 atoms): 1,459 to 4,474 s each on 16 vCPUs (AMD EPYC).", "starts for a second search with the learned potential PET-MAD and D3(BJ), 2 runs (78 atoms): 248 to 264 s each on 8 vCPUs (AMD EPYC).", "searches for saddles and their ends with a learned potential, and not DFT, 2 runs (78 atoms): 57 to 119 s each on one shared H100.", "single points on a second search's paths with the learned potential PET-MAD and D3(BJ), 2 runs (78 atoms): 39 to 52 s each on 4 vCPUs (AMD EPYC).", "first guesses at the step's saddles with the learned potential PET-MAD and D3(BJ) (78 atoms): 251 s on 16 vCPUs (AMD EPYC).", "relaxations with a learned potential, and not DFT (73 atoms): 38 s on one shared H100.", "checks of the proposed structures with the learned potential PET-MAD and D3(BJ) (78 atoms): 36 s on 8 vCPUs (Intel Xeon).", "single points of a molecule or a capped cluster in HSE06-D3(BJ), ωB97M-V, r²SCAN+rVV10, in a triple-zeta basis, in PySCF, 2 runs (2 to 17 atoms): 13 to 94 s each on 8 vCPUs (AMD EPYC, Intel Xeon).", "single points of a molecule or a capped cluster in HSE06-D3(BJ), ωB97M-V, r²SCAN+rVV10, in a triple-zeta basis, in PySCF, 2 runs (19 atoms): 160 to 182 s each on 16 vCPUs (AMD EPYC).", "search for open lines to the bond with the learned potential PET-MAD and D3(BJ) (78 atoms): 436 s on 16 vCPUs (AMD EPYC)."]}